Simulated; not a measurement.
{"formula": "BaLa2In2Se7", "space_group": "Pbam", "property": "relaxed structure and ground state", "method": {"name": "PBE+D3", "program": "dft", "in_general": "The crystal is relaxed with density functional theory in a plane-wave PAW code, using PBE+D3, with spin. That is PBE, a GGA functional, with the D3(BJ) correction for dispersion forces. DFT starts from a learned potential's guess (PET-MAD or PET-OMat) where that lies near the starting structure, and from the starting structure too where the guess goes far. A few collinear magnetic orders are tried wherever a moment survives, and the relaxation keeps the starting symmetry unless such an order lowers it. All this is at 0 K, for perfectly ordered crystals, without zero-point energy, spin–orbit coupling or a Hubbard U."}, "values": {"volume_Å3_per_atom": 27.09, "density_g_per_cm3": 6.12, "formation_energy_eV_per_atom": -1.481, "band_gap_eV": 0.71, "least_direct_gap_eV": 0.71, "magnetic_order": "none"}, "structure": {"cell": {"a": 12.063, "b": 12.863, "c": 4.19}, "sites": [["Ba", "2a", 0, 0, 0], ["La", "4g", 0.1192, 0.357, 0], ["In", "4h", 0.2132, 0.6216, 0.5], ["Se", "2d", 0, 0.5, 0.5], ["Se", "4g", 0.1394, 0.7207, 0], ["Se", "4h", 0.0773, 0.1943, 0.5], ["Se", "4h", 0.2094, 0.9332, 0.5]], "relaxed_in": "PBE+D3", "starting_structure": "a calculated one from the Open Quantum Materials Database", "before_relaxation": {"space_group": "Pbam", "cell": {"a": 12.231, "b": 13.044, "c": 4.237}, "sites": [["Ba", "2a", 0, 0, 0], ["La", "4g", 0.117, 0.3579, 0], ["In", "4h", 0.215, 0.6214, 0.5], ["Se", "2d", 0, 0.5, 0.5], ["Se", "4g", 0.1415, 0.7184, 0], ["Se", "4h", 0.0779, 0.1959, 0.5], ["Se", "4h", 0.2113, 0.9338, 0.5]]}}, "notes_on_the_results": {"notes": ["Relaxed BaLa₂In₂Se₇: space group Pbam, 24 atoms in the primitive cell, 27.09 Å³ per atom, 6.12 g/cm³", "Neighbours: Ba has 10 Se (8 at 3.39 and 2 at 3.97 Å). La has 8 Se at 3.00 to 3.40 Å. In has 5 Se at 2.60 to 3.01 Å. Se1 has 2 In at 3.01 Å and 4 La at 3.14 Å. Se2 has 2 In at 2.61 Å (107° apart), 2 La at 3.28 and 3.40 Å and 1 Ba at 3.97 Å. Se3 and Se4 have 1 In at 2.60 to 2.69 Å, 2 La at 3.00 to 3.10 Å and 2 Ba at 3.39 Å.", "Formation energy: −1.481 eV per atom, from bcc Ba (space group Im-3m), double hcp La (space group P6_3/mmc), fcc In (space group Fm-3m, not its usual form) and trigonal Se (space group P3_121).", "Magnetism: no moments survive from a start with parallel spins.", "Band gap (PBE+D3): 0.71 eV, direct, at Γ."]}, "run_times": {"this_calculation": ["The learned potential PET-MAD, first guess at the structure, which DFT may not use (24 atoms): 11 s on 4 vCPUs (AMD EPYC).", "PBE+D3 single point, 3 runs (24 atoms): from 62 s (81 k-points) to 94 s (96 k-points) on 4 vCPUs (Intel Xeon), summing to 4.0 min.", "PBE+D3 relaxation (24 atoms, 32 k-points, 7 steps): 23 s on 16 vCPUs (AMD EPYC).", "PBE+D3 single point with band energies (24 atoms, 40 k-points, bands at 70 k-points): 28 s on 16 vCPUs (AMD EPYC).", "PBE+D3 single point with band energies (24 atoms, 40 k-points, bands at 4 k-points): 40 s on 4 vCPUs (Intel Xeon).", "s-dftd3, D3 dispersion energies at several volumes (24 atoms): 1 s on 4 vCPUs (AMD EPYC).", "Together these used 33 vCPU-minutes."]}}